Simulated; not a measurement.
{"formula": "La5Pb3", "space_group": "P6_3/mcm", "property": "orbital make-up of the electronic states", "method": {"name": "r²SCAN, with Löwdin's projections of the states", "program": "our DFT code", "known_error": "In our tests on 61 crystals, our DFT code and VASP agreed within 0.05 eV on a centre and 1 point on a share nine times in ten, but another choice of orbitals often changes a share by 10 to 60% of itself, and typically moves a centre by 0.1 eV, or by 0.3 for an early metal's d and 0.7 for a metal's p."}, "notes": ["Our DFT code projects the states on free atoms' orbitals, made orthogonal by Löwdin's method, and our own script averages over energy, so counts and shares are approximate.", "A shell's centre is the mean energy of the middle 80% of its filled states, over all its element's atoms, and its marks are the means around their 10% and 90% points. Its count includes its share of the bonds, so a formally empty shell has one too.", "Energies are from the Fermi level, and states are counted down to −12 eV, or −17 for La 5d, Pb 6s and Pb 6p. A shell may have gaps between its marks, so its centre is a mean and needn't be a level. Weight in a distant band can pull a mark far out, and the centre too.", "Densities of states are of both spins, and are converged to about 5%, except beside narrow peaks and in dips. Those at the Fermi level are averaged over about 0.1 eV, so beside a steep edge they take in its tail.", "The rest of the states lies in shells that aren't named, such as most elements' outer s, or in no orbital, as between the atoms. Most metals' empty p shells aren't projected on, so their neighbours' counts and shares take in part of that weight.", "The d shell of La is wide enough to take in part of the neighbours' states, so its weight in the filled states and at the Fermi level can be too high.", "The f shell of La is empty in the free atom, so its count is mixed in from other states, and its weight in the filled states and at the Fermi level depends much on the projection.", "These states are calculated without spin–orbit coupling, which would split Pb 6p.", "The remaining notes are on the crystal's structure and ground state.", "r²SCAN can give a metal moments that are too large, or that the real one lacks, and can choose the wrong order."], "values": {"filled_shells": {"La 5d": {"electrons_per_atom": 2.0, "centre_eV": -1.33, "lower_mark_eV": -5.2, "upper_mark_eV": -0.3}, "La 4f": {"electrons_per_atom": 0.1, "centre_eV": -1.03, "lower_mark_eV": -3.0, "upper_mark_eV": -0.3}, "Pb 6s": {"electrons_per_atom": 1.5, "centre_eV": -8.27, "lower_mark_eV": -8.6, "upper_mark_eV": -7.6}, "Pb 6p": {"electrons_per_atom": 3.0, "centre_eV": -1.49, "lower_mark_eV": -2.5, "upper_mark_eV": -0.6}}, "states_at_the_fermi_level_per_eV_per_atom": 0.51, "mean_states_per_eV_per_atom_in_ranges_from_the_fermi_level": {"−1.5 to 0 eV": 1.03, "−0.3 to 0 eV": 0.53, "0 to 0.3 eV": 0.63, "0 to 1.5 eV": 1.25}, "shares_at_the_fermi_level_percent": {"La 5d": 82, "La 4f": 6, "Pb 6p": 6, "the rest": 5}, "states_at_the_fermi_level_per_eV_per_atom_of_its_element": {"La 5d": 0.67, "La 4f": 0.052, "Pb 6s": 0.004, "Pb 6p": 0.084}}, "structure": {"cell": {"a": 9.717, "c": 6.962}, "sites": [["La", "4d", "1/3", "2/3", 0], ["La", "6g", 0.2611, 0, 0.25], ["Pb", "6g", 0.6175, 0, 0.25]], "relaxed_in": "r²SCAN", "starting_structure": "a calculated one from the Materials Project"}, "ground_state": {"method": "r²SCAN", "program": "our DFT code", "energy_above_hull_meV_per_atom": 0, "magnetic_order": "ferromagnetic"}, "notes_on_the_results": {"notes": ["Within 1.5 eV of the Fermi level the density of states, per eV and atom and averaged over about 0.1 eV, is highest (3.15) at the upper end of that range. Within 1.5 eV of the Fermi level it is lowest (0.51) at the Fermi level."]}, "run_times": {"this_property": ["Our DFT code, r²SCAN single point with density of states (16 atoms, 5×5×5 k-mesh, 640-point k-mesh for the density of states, spin-polarised): 89 s on 16 vCPUs (AMD EPYC)."]}}